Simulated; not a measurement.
{"material": "amorphous Zr₀.₈Mg₀.₂O₁.₈ on monolayer MoS₂", "family": "amorphous insulators on monolayer channels", "design": {"channel": "MoS2", "host": "Zr", "guest": "Mg", "share": 0.2, "nitrogen": 0}, "what": "one periodic stack of amorphous Zr₀.₈Mg₀.₂O₁.₈ and monolayer MoS₂, with two interfaces", "formula": "Mg8Mo12Zr32H8O76S24", "method": "A stack is periodic, with one perfect trigonal prismatic sheet of 12 formula units between the two faces of a film of the insulator. The film was melted and quenched alone by the learned potential PET-MAD, with every mass set to 25 u, and four hydrogens on each face, which extra anions balance (two H₂O in an oxide). Restraints kept it within 21 Å, the anions apart, and each hydrogen on an anion near its face. That potential, with D3's dispersion, laid the sheet on the film and set the stack's height. Then r²SCAN+rVV10 relaxed its atoms for up to about eight steps at Γ, and r²SCAN at one other k-point lined up the sheet and the film's middle by the potentials at their atoms. The insulator's edges are medians over 6 cells of the glass alone, which PET-MAD quenched and r²SCAN relaxed. They are from PBE0 with 1/ε∞ of exact exchange, in one snapshot of PET-MAD's zero-point and 300 K vibrations. The sheet is cut from the 2H crystal, as r²SCAN+rVV10 relaxes that. Its edges are the free sheet's in HSE06, each moved as spin–orbit coupling moves r²SCAN's. The code is our DFT code, but for the crystal, the spin–orbit shifts and the glass's ε∞, which are VASP's.", "check_against_measurements": {"summary": "This method failed its check, against 20 barriers for holes by photoemission on MoS₂ and WS₂ of one or more layers. A change of insulator was 1.31 eV off (root mean square), where 0.5 was allowed and predicting no change gives 1.28. The values were 1.0 eV off, and the worst, one each of TiO₂ and ZnO, 2.5 eV. Three changes of channel on silica were 0.95 eV off, against 0.57. Six conduction edges by internal photoemission were from 0.4 eV too low to 1.4 eV too high. These figures are from before hydrogen was tethered to the anions in the melt. The channel's gap, which the barrier for electrons subtracts, is unchecked, as are the density, the permittivity and the bonds.", "properties": {}}, "caveats": ["The barriers rest on the dipoles of the film's faces, which the potential and the assumed amount of hydrogen set, and the standard errors leave that out. The potential feels no long-range field, and nothing keeps a film unpolarised. So a stack's barriers are for the film's middle, between faces whose own can differ by 2 eV. An insulator that is grown on a sheet may meet it quite differently, and its screening of the sheet's gap isn't included.", "A stack has a gap if r²SCAN gives it over 0.3 eV at its one k-point. The others are averaged in, and the mean is unsound if they are the majority.", "By our own rule, a cell is partly crystallised if its cations' strongest Bragg peak is over half a perfect crystal's. Glassy ones have 0.15 to 0.4 of it, and some lie between.", "The hybrid's gaps of these glasses can miss those of real films by about 2 eV either way. Silica's is 9.9 eV against a measured 8.9 (Afanas'ev and Stesmans, 2000).", "The quick quench leaves defects in some films, such as molecules of water, or silicon with under four anions."], "against_photoemission": "This very pair wasn't compared. In the check's ZrO₂ on monolayer MoS₂, the barrier for holes is 1.51 eV below one group's measured value. In the check's ZrO₂ on multilayer MoS₂, the barrier for holes is 0.23 eV above one group's measured value. Those two groups' measurements conflict by about 1.7 eV, once the calculated change with thickness is allowed for. This design may miss by another amount.", "this_stack": {"electron_barrier_ev": 2.545, "hole_barrier_ev": 1.243, "r2scan_gap_at_one_k_point_ev": 2.085}, "mean_of_all_stacks": {"electron_barrier_ev": 2.257, "hole_barrier_ev": 1.531, "percent_with_a_gap": 100.0}, "partly_crystallised": false, "strongest_bragg_peak_of_the_cations": 0.286, "closest_pair_across_without_hydrogen": {"atoms": "S–O", "angstrom": 2.92}, "hydrogens_on_no_anion": 0, "oxygens_with_two_or_more_hydrogens": 0, "quench_ps": 13.8, "structure_from_learned_potential": {"lattice_angstrom": [[11.0, 0.0, 0.0], [-5.5, 9.526, 0.0], [0.0, 0.0, 24.144]], "sites_fractional": [["Mo", 0.1742, 0.665, 0.0716], ["S", 0.8408, 0.3315, 0.0066], ["S", 0.839, 0.3325, 0.1345], ["Mo", 0.3396, 0.999, 0.0705], ["S", 0.0089, 0.6653, 0.0075], ["S", 0.0059, 0.6656, 0.1353], ["Mo", 0.1738, 0.1658, 0.0707], ["S", 0.8407, 0.8327, 0.0062], ["S", 0.8389, 0.8321, 0.134], ["Mo", 0.3393, 0.4978, 0.0712], ["S", 0.0072, 0.1675, 0.0068], ["S", 0.006, 0.1647, 0.1349], ["Mo", 0.5053, 0.8306, 0.0703], ["S", 0.174, 0.4991, 0.0068], ["S", 0.1738, 0.4987, 0.136], ["Mo", 0.5053, 0.3312, 0.0702], ["S", 0.1736, 0.9995, 0.0062], ["S", 0.1734, 0.9995, 0.1349], ["Mo", 0.6711, 0.6639, 0.0698], ["S", 0.3388, 0.332, 0.0062], ["S", 0.3398, 0.3313, 0.1352], ["Mo", 0.8386, 0.9993, 0.07], ["S", 0.5036, 0.6633, 0.0063], ["S", 0.5066, 0.6651, 0.1349], ["Mo", 0.6711, 0.1636, 0.0703], ["S", 0.3388, 0.8313, 0.0064], ["S", 0.341, 0.8335, 0.1349], ["Mo", 0.8392, 0.4989, 0.0705], ["S", 0.5053, 0.1647, 0.0058], ["S", 0.5057, 0.1655, 0.1347], ["Mo", 0.0081, 0.8329, 0.0706], ["S", 0.6724, 0.4976, 0.0057], ["S", 0.6719, 0.4986, 0.1344], ["Mo", 0.008, 0.333, 0.0713], ["S", 0.6709, 0.9974, 0.0059], ["S", 0.6716, 0.9968, 0.1341], ["O", 0.5348, 0.3036, 0.4711], ["O", 0.4419, 0.3431, 0.8749], ["O", 0.295, 0.8605, 0.5693], ["Zr", 0.614, 0.851, 0.6435], ["Zr", 0.8274, 0.2768, 0.747], ["Zr", 0.2399, 0.9914, 0.6107], ["Zr", 0.6045, 0.4823, 0.417], ["O", 0.4217, 0.8221, 0.6811], ["O", 0.2898, 0.6119, 0.4851], ["Zr", 0.962, 0.6197, 0.523], ["O", 0.6953, 0.0271, 0.6015], ["O", 0.7031, 0.2515, 0.5539], ["O", 0.0755, 0.5635, 0.5745], ["Zr", 0.1377, 0.9284, 0.4186], ["O", 0.3856, 0.4154, 0.4264], ["Zr", 0.1018, 0.4083, 0.5283], ["O", 0.6254, 0.1951, 0.7708], ["O", 0.31, 0.8805, 0.4053], ["O", 0.5069, 0.0486, 0.4811], ["O", 0.0953, 0.522, 0.3699], ["Mg", 0.3052, 0.3931, 0.8351], ["O", 0.8461, 0.9919, 0.5025], ["Zr", 0.4689, 0.983, 0.7428], ["Zr", 0.8901, 0.5156, 0.8516], ["O", 0.9033, 0.6916, 0.8965], ["O", 0.7311, 0.3521, 0.3986], ["O", 0.7962, 0.3388, 0.6754], ["Zr", 0.3475, 0.8415, 0.4852], ["O", 0.4607, 0.7573, 0.5862], ["O", 0.4757, 0.4557, 0.5353], ["Zr", 0.1412, 0.2599, 0.7245], ["O", 0.758, 0.5539, 0.488], ["O", 0.0505, 0.0472, 0.7435], ["Zr", 0.956, 0.0978, 0.4253], ["O", 0.801, 0.1676, 0.4492], ["O", 0.5901, 0.048, 0.356], ["Zr", 0.876, 0.813, 0.3483], ["O", 0.3814, 0.0591, 0.8052], ["O", 0.6456, 0.6956, 0.8957], ["Zr", 0.9405, 0.2181, 0.8797], ["Mg", 0.5642, 0.7921, 0.4071], ["Zr", 0.5336, 0.1595, 0.4061], ["O", 0.8273, 0.6435, 0.7025], ["O", 0.9111, 0.8123, 0.433], ["Mg", 0.8236, 0.2295, 0.6192], ["Zr", 0.3179, 0.248, 0.48], ["Zr", 0.2587, 0.6825, 0.6175], ["O", 0.0843, 0.3177, 0.4432], ["O", 0.8084, 0.883, 0.6737], ["O", 0.2988, 0.2364, 0.7823], ["O", 0.4047, 0.8116, 0.7893], ["O", 0.7614, 0.9178, 0.3829], ["Mg", 0.4217, 0.2563, 0.6843], ["O", 0.3616, 0.0536, 0.684], ["Zr", 0.6927, 0.0731, 0.5164], ["Zr", 0.0298, 0.6616, 0.7171], ["O", 0.3248, 0.1134, 0.4203], ["Zr", 0.8865, 0.779, 0.6253], ["O", 0.2784, 0.5129, 0.5892], ["O", 0.8415, 0.0176, 0.9021], ["O", 0.9685, 0.4637, 0.4801], ["O", 0.3803, 0.6849, 0.3725], ["O", 0.9165, 0.2039, 0.3542], ["Zr", 0.632, 0.3876, 0.5486], ["Zr", 0.9161, 0.3626, 0.4061], ["O", 0.1984, 0.2877, 0.5364], ["O", 0.0878, 0.6043, 0.8735], ["O", 0.1069, 0.0732, 0.4731], ["O", 0.6009, 0.6605, 0.4559], ["Zr", 0.4616, 0.6309, 0.5257], ["O", 0.1145, 0.8132, 0.7681], ["O", 0.6979, 0.4896, 0.8222], ["O", 0.5078, 0.3114, 0.3547], ["Mg", 0.0273, 0.1008, 0.5517], ["O", 0.1371, 0.3182, 0.8795], ["O", 0.3317, 0.1502, 0.5595], ["Zr", 0.1737, 0.0082, 0.7973], ["Mg", 0.2591, 0.4964, 0.4084], ["O", 0.2643, 0.2796, 0.6652], ["O", 0.9455, 0.7954, 0.5439], ["O", 0.8117, 0.554, 0.5935], ["Mg", 0.713, 0.4562, 0.6661], ["Zr", 0.6446, 0.6084, 0.7652], ["O", 0.9306, 0.4841, 0.771], ["O", 0.0388, 0.0216, 0.3685], ["O", 0.7544, 0.1371, 0.2476], ["O", 0.0564, 0.9632, 0.8606], ["O", 0.7146, 0.6201, 0.3568], ["O", 0.1294, 0.7798, 0.48], ["O", 0.7839, 0.8192, 0.7958], ["O", 0.6678, 0.004, 0.7225], ["Zr", 0.2247, 0.7209, 0.3464], ["Zr", 0.8417, 0.9896, 0.7446], ["Zr", 0.5084, 0.2819, 0.8053], ["O", 0.5399, 0.3627, 0.6236], ["Mg", 0.3427, 0.3612, 0.5952], ["Zr", 0.7518, 0.0505, 0.3179], ["O", 0.8063, 0.8972, 0.2808], ["O", 0.1805, 0.6085, 0.6966], ["O", 0.5574, 0.4003, 0.734], ["Zr", 0.788, 0.7846, 0.4977], ["O", 0.5453, 0.6698, 0.7053], ["O", 0.4729, 0.5762, 0.8054], ["O", 0.9485, 0.2365, 0.5618], ["O", 0.0596, 0.7924, 0.3506], ["O", 0.5449, 0.8456, 0.4868], ["O", 0.2197, 0.4395, 0.7659], ["O", 0.9439, 0.2085, 0.6953], ["O", 0.2574, 0.7547, 0.2683], ["O", 0.6942, 0.7485, 0.5797], ["O", 0.0545, 0.9907, 0.613], ["Zr", 0.8406, 0.8459, 0.8808], ["O", 0.8296, 0.3225, 0.8715], ["O", 0.903, 0.1659, 0.7981], ["Zr", 0.3685, 0.6463, 0.7458], ["O", 0.0809, 0.7747, 0.6453], ["H", 0.5778, 0.3443, 0.3259], ["H", 0.2869, 0.7796, 0.2307], ["H", 0.8227, 0.897, 0.2416], ["H", 0.7648, 0.1949, 0.2164], ["H", 0.1876, 0.6483, 0.8771], ["H", 0.0021, 0.7411, 0.9056], ["H", 0.5627, 0.6597, 0.8727], ["H", 0.5138, 0.4151, 0.8978]]}, "structure_after_r2scan": {"lattice_angstrom": [[11.0, 0.0, 0.0], [-5.5, 9.526, 0.0], [0.0, 0.0, 24.144]], "sites_fractional": [["Mo", 0.1735, 0.681, 0.0756], ["S", 0.8394, 0.3492, 0.0109], ["S", 0.8389, 0.3483, 0.139], ["Mo", 0.3395, 0.0152, 0.0741], ["S", 0.0086, 0.681, 0.0116], ["S", 0.0068, 0.6824, 0.1402], ["Mo", 0.1726, 0.1815, 0.0735], ["S", 0.8404, 0.8465, 0.0096], ["S", 0.8387, 0.8483, 0.138], ["Mo", 0.339, 0.5142, 0.0744], ["S", 0.0056, 0.1843, 0.0091], ["S", 0.0053, 0.1801, 0.1384], ["Mo", 0.5061, 0.8475, 0.0734], ["S", 0.1726, 0.5154, 0.01], ["S", 0.1735, 0.5141, 0.1399], ["Mo", 0.506, 0.3478, 0.0741], ["S", 0.173, 0.0145, 0.0091], ["S", 0.1735, 0.0162, 0.1389], ["Mo", 0.6715, 0.6801, 0.0736], ["S", 0.3396, 0.3485, 0.0091], ["S", 0.3386, 0.347, 0.1387], ["Mo", 0.8386, 0.015, 0.073], ["S", 0.5046, 0.6798, 0.0091], ["S", 0.5061, 0.6814, 0.1387], ["Mo", 0.672, 0.1803, 0.0744], ["S", 0.3379, 0.8469, 0.0096], ["S", 0.3417, 0.8496, 0.1387], ["Mo", 0.8394, 0.5158, 0.0752], ["S", 0.5063, 0.1812, 0.0093], ["S", 0.5059, 0.1812, 0.139], ["Mo", 0.0077, 0.8485, 0.0746], ["S", 0.6731, 0.5138, 0.0094], ["S", 0.6713, 0.5149, 0.1391], ["Mo", 0.0067, 0.3491, 0.0749], ["S", 0.6717, 0.0151, 0.0086], ["S", 0.6718, 0.0122, 0.1379], ["O", 0.5284, 0.2985, 0.4686], ["O", 0.4569, 0.3455, 0.8743], ["O", 0.2947, 0.8446, 0.5601], ["Zr", 0.621, 0.8443, 0.643], ["Zr", 0.8323, 0.2709, 0.7447], ["Zr", 0.2486, 0.9799, 0.6045], ["Zr", 0.6017, 0.4798, 0.416], ["O", 0.4252, 0.814, 0.6796], ["O", 0.2741, 0.5924, 0.4883], ["Zr", 0.9653, 0.6126, 0.5214], ["O", 0.6834, 0.0143, 0.598], ["O", 0.6857, 0.2337, 0.5496], ["O", 0.0732, 0.5555, 0.5743], ["Zr", 0.1292, 0.9328, 0.4153], ["O", 0.382, 0.4202, 0.4282], ["Zr", 0.0938, 0.3955, 0.5305], ["O", 0.6317, 0.1902, 0.7708], ["O", 0.3008, 0.8987, 0.3938], ["O", 0.4937, 0.0311, 0.4715], ["O", 0.0844, 0.5171, 0.3718], ["Mg", 0.3144, 0.3922, 0.8362], ["O", 0.8366, 0.9802, 0.5024], ["Zr", 0.473, 0.977, 0.7399], ["Zr", 0.9006, 0.5153, 0.851], ["O", 0.904, 0.6802, 0.9002], ["O", 0.7218, 0.3454, 0.3965], ["O", 0.7916, 0.3249, 0.6731], ["Zr", 0.3371, 0.8214, 0.4692], ["O", 0.465, 0.7371, 0.5882], ["O", 0.475, 0.4499, 0.5353], ["Zr", 0.1554, 0.2557, 0.727], ["O", 0.7585, 0.551, 0.4857], ["O", 0.0536, 0.045, 0.7499], ["Zr", 0.9455, 0.089, 0.4259], ["O", 0.792, 0.1564, 0.4491], ["O", 0.5834, 0.0538, 0.3488], ["Zr", 0.8639, 0.8113, 0.3454], ["O", 0.386, 0.0547, 0.8017], ["O", 0.6497, 0.6837, 0.8978], ["Zr", 0.9419, 0.2065, 0.8812], ["Mg", 0.5631, 0.7859, 0.4085], ["Zr", 0.5171, 0.1536, 0.4013], ["O", 0.8347, 0.6383, 0.7006], ["O", 0.903, 0.8163, 0.4304], ["Mg", 0.8008, 0.2183, 0.6122], ["Zr", 0.3128, 0.2465, 0.4792], ["Zr", 0.2613, 0.6756, 0.6151], ["O", 0.0757, 0.3084, 0.4446], ["O", 0.8187, 0.8807, 0.6745], ["O", 0.3041, 0.2323, 0.7839], ["O", 0.4034, 0.8047, 0.7871], ["O", 0.7516, 0.9167, 0.3802], ["Mg", 0.43, 0.2464, 0.681], ["O", 0.3729, 0.0449, 0.6779], ["Zr", 0.6732, 0.0526, 0.5127], ["Zr", 0.0378, 0.6567, 0.7158], ["O", 0.3137, 0.1206, 0.4161], ["Zr", 0.8948, 0.776, 0.6246], ["O", 0.2706, 0.5, 0.5908], ["O", 0.8493, 0.0071, 0.9063], ["O", 0.9531, 0.4446, 0.4826], ["O", 0.3609, 0.7063, 0.3925], ["O", 0.9108, 0.2004, 0.3551], ["Zr", 0.6305, 0.3822, 0.5457], ["Zr", 0.9047, 0.3531, 0.4069], ["O", 0.1948, 0.2784, 0.5377], ["O", 0.1061, 0.6299, 0.8617], ["O", 0.0999, 0.068, 0.4727], ["O", 0.6011, 0.658, 0.4563], ["Zr", 0.4526, 0.6192, 0.5232], ["O", 0.1201, 0.8127, 0.7654], ["O", 0.7097, 0.4874, 0.8201], ["O", 0.5009, 0.3154, 0.3523], ["Mg", 0.0233, 0.0912, 0.5526], ["O", 0.1377, 0.2992, 0.8756], ["O", 0.3338, 0.1422, 0.5555], ["Zr", 0.1771, 0.0009, 0.8], ["Mg", 0.2453, 0.4914, 0.4112], ["O", 0.2712, 0.2705, 0.6658], ["O", 0.9552, 0.7913, 0.5418], ["O", 0.814, 0.5467, 0.5907], ["Mg", 0.7179, 0.4521, 0.6635], ["Zr", 0.6539, 0.6055, 0.7638], ["O", 0.9345, 0.4761, 0.7692], ["O", 0.0303, 0.0197, 0.3659], ["O", 0.7758, 0.1555, 0.2464], ["O", 0.0617, 0.9458, 0.8644], ["O", 0.7036, 0.6191, 0.3553], ["O", 0.1215, 0.7624, 0.4688], ["O", 0.7891, 0.813, 0.7968], ["O", 0.6707, 0.9971, 0.7192], ["Zr", 0.1982, 0.7178, 0.3469], ["Zr", 0.8458, 0.9871, 0.7449], ["Zr", 0.5151, 0.2782, 0.8036], ["O", 0.5439, 0.3577, 0.6212], ["Mg", 0.3416, 0.3577, 0.596], ["Zr", 0.748, 0.0534, 0.3159], ["O", 0.7935, 0.8955, 0.2783], ["O", 0.1852, 0.6018, 0.6951], ["O", 0.5619, 0.3938, 0.7325], ["Zr", 0.7888, 0.7745, 0.4993], ["O", 0.5534, 0.6653, 0.7044], ["O", 0.4827, 0.5742, 0.8041], ["O", 0.9449, 0.2255, 0.5656], ["O", 0.0443, 0.7859, 0.3466], ["O", 0.5345, 0.8325, 0.4882], ["O", 0.2281, 0.4371, 0.7661], ["O", 0.9544, 0.2003, 0.7025], ["O", 0.2504, 0.7245, 0.2696], ["O", 0.7097, 0.7488, 0.5821], ["O", 0.0634, 0.9828, 0.6117], ["Zr", 0.8447, 0.8367, 0.881], ["O", 0.8567, 0.3357, 0.882], ["O", 0.8766, 0.1466, 0.803], ["Zr", 0.3753, 0.6416, 0.7441], ["O", 0.0917, 0.7675, 0.6434], ["H", 0.5717, 0.3474, 0.3237], ["H", 0.3123, 0.7916, 0.2428], ["H", 0.8161, 0.9019, 0.2394], ["H", 0.8219, 0.2371, 0.2233], ["H", 0.1978, 0.6993, 0.8486], ["H", 0.0045, 0.7314, 0.9069], ["H", 0.5702, 0.6546, 0.8732], ["H", 0.532, 0.4246, 0.8937]]}, "definitions": "The barrier for holes is the channel's valence edge less the insulator's, and that for electrons is the insulator's conduction edge less the channel's. By our own rule, the glass's valence edge passes over one filled level for every 20 anions, which in oxides usually puts it 0.2 to 0.7 eV under the highest, and with nitrogen can put it further. Its conduction edge passes over up to as many empty levels that are spread over fewer than ten atoms.", "run_times": ["r²SCAN and HSE06 on the channel in our DFT code, 2 runs (3 to 12 atoms): 8 to 30 s each on 16 vCPUs (AMD EPYC, Intel Xeon).", "melt, quench and vibrations of the glass with PET-MAD, 6 runs (98 atoms): 1,348 to 2,539 s each on 4 vCPUs (AMD EPYC).", "r²SCAN relaxation of the glass in our DFT code, 6 runs (98 atoms): 128 to 372 s each on 16 vCPUs (AMD EPYC, Intel Xeon).", "levels of the glass in our DFT code, once with HSE06 and twice with dielectric-dependent PBE0, 6 runs (98 atoms): 221 to 658 s each on 16 vCPUs (AMD EPYC, Intel Xeon).", "melt and quench of the film with PET-MAD, 16 runs (124 atoms): 1,217 to 3,455 s each on 4 vCPUs (AMD EPYC, Intel Xeon).", "relaxation of the sheet on the film with PET-MAD and D3, 16 runs (160 atoms): 345 to 771 s each on 4 vCPUs (AMD EPYC, Intel Xeon).", "r²SCAN+rVV10 relaxation of the stack in our DFT code, 16 runs (160 atoms): 58 to 186 s each on 16 vCPUs (AMD EPYC, Intel Xeon)."]}